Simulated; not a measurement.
{"subject": "Diffusion of Ti along the Σ9 (114)[1-10] symmetric tilt boundary of Al (fcc)", "series": ["Solutes and the host's own atoms diffusing along the Σ9 (114)[1-10] symmetric tilt boundary of Al (fcc), in which the moving element changes", "Diffusion of Ti along grain boundaries of Al (fcc), in which the boundary changes", "Diffusion of Ti along the Σ9 (114)[1-10] symmetric tilt boundary of metals, in which the host changes"], "method": "Plane-wave PAW r²SCAN, at a cutoff of 360 eV, with no spin–orbit coupling, zero-point energy, tunnelling or entropy. The periodic cell has 240 sites and one defect, 11.3 Å from its images. Its size is fixed, as are the atoms at its second boundary, 14.5 Å away. The perfect crystal's cell has 108 sites, and meshes that are about as dense. The perfect crystal's lowest form was also relaxed in r²SCAN in a cell of 256 sites. That changes its lowest energy by -0.12 eV in r²SCAN, and the segregation energies count from there. PBEsol and RPBE take r²SCAN's change. The perfect crystal's barriers are still the smaller cell's. A learned potential proposed the defect's forms and the hops between them, some of several atoms at once, within about 4.5 Å of the boundary. An optimiser of ours then relaxed on r²SCAN's forces the forms that might be lowest, and the forms and saddles of the lowest routes, aiming at 0.03 eV/Å, on 3 k-points and with a Gaussian smearing of 0.25 eV. Those runs had no spin. It passed by those of the host's hops that the potential, corrected by the case's DFT results, put about 0.3 eV or more under their route's top. For some lesser hop it found only a path that stays under the route's top, and no saddle. Hops in which atoms pass from site to site in a ring round the cell were left out. Each relaxed hop was traced from end to end, in steps that move no atom by more than about 1 Å, so a short one may have no points but its ends and its top. No frequencies were calculated. Each energy is a single point on 15 k-points, with a search for lower electronic states, extrapolated from a smearing of 0.15 eV. There the program solves a few k-points and interpolates to the rest, and the search's trials take a coarser mesh. The other methods are such single points on r²SCAN's deciding structures, on 15 k-points, scaled to their own volume of Al: PBEsol (330 eV, lengths × 1.0048) and RPBE (330 eV, lengths × 1.0177). Lengths, charges and moments are r²SCAN's. A route is a chain of hops that carries Ti on without end, at least partly along the named direction, and its migration barrier is its highest point over that defect's lowest form. A guest and its vacancy or extra atom travel together, within about half the cell's width, so routes on which they part are left out. Each activation energy counts from the lowest state in its own cell, so where the boundary binds the mover it can have a higher one than the crystal and still carry more. An activation energy adds the cost of forming that defect from the lowest state of Ti in the same cell, with the host's atoms taken from or given to the perfect crystal.", "known_errors": "In random cases without a gap, a second search, twice as hard and on another potential, changed the easiest direction's value by 0.03 eV on average (2% of the mean value), and by over 0.1 eV in 4 of 32, and the other direction's by 0.02 eV on average (1% of the mean value), and by over 0.1 eV in 3 of 32. In tests, mostly of metals' grain boundaries, a new search in a cell of about twice the area changed the easiest direction's value by 0.15 eV on average (8% of the mean value), and by over 0.1 eV in 7 of 12, and the other direction's by 0.13 eV on average (6% of the mean value), and by over 0.1 eV in 3 of 11. One ordered boundary or interface at 0 K isn't a real one, which is more disordered and has many routes. Ti in Al still feels its images in these cells. ", "lab_check": "This sort missed its lab check, of activation energies in metals. Differences between guests in one metal were off by 0.41 eV, or 148% of their measured size. Differences between metals' self-diffusion were off by 0.50 eV, or 54% of their measured size. Most guests' measurements are of the triple product, which includes segregation, and were compared with the route's top over the guest in the perfect crystal. The median of three of our higher-energy boundaries stood for a polycrystal. Each was taken in its easiest direction, though a real polycrystal needs the harder ones too.", "clean_boundary": {"method": "r²SCAN", "crystal": "fcc", "sigma": 9, "disorientation_deg": 38.94, "energy_J_m2": 0.528, "excess_volume_A": 0.39, "work_of_separation_J_m2": 1.76, "roomiest_hole_radius_A": 2.2, "roomiest_hole_radius_in_the_bulk_A": 2.0, "repeat_in_coincidence_cells": 1, "found_by": "A search of 1,203 trials on interatomic potentials, ranked by the learned PET-MAD, varied the grains' slide, the boundary's number of atoms and its repeat, at the crystal's composition. r²SCAN relaxed the lowest candidates, and this is the lowest of those that ended soundly, or the simplest that ties with it."}, "doubts": ["Some of these results are doubtful; see the notes after them."], "in_the_perfect_crystal": [{"defect": "Ti on a site", "searched": {"PET-MAD": {"starts": 5, "forms": 1}, "r²SCAN": {"forms": 1}}, "forms": [{"form": "A", "Ti": {"neighbours_A": {"Al": [2.8, 2.8, 2.8, 2.8, 2.8, 2.8, 2.8, 2.8, 2.8, 2.8, 2.81, 2.81]}, "next_atom_beyond_those_A": 4.01, "Voronoi_volume_A3": 15.6, "from_the_nearest_Al_site_A": 0.0}, "over_the_lowest_form_eV": {"r²SCAN": 0.0}}], "lowest_form_over_the_lowest_state_of_Ti_here_eV": {"r²SCAN": 0.0, "PBEsol": 0.0, "RPBE": 0.0}}, {"defect": "Ti in place of Al, with one Al vacancy", "searched": {"PET-MAD": {"starts": 20, "forms": 5, "paths": 15}, "r²SCAN": {"forms": 4, "paths": 1}}, "forms": [{"form": "A", "Ti": {"neighbours_A": {"Al": [2.79, 2.79, 2.8, 2.8, 2.8, 2.8, 2.8, 2.8, 2.82, 2.82, 2.82, 2.82]}, "next_atom_beyond_those_A": 3.99, "Voronoi_volume_A3": 15.6, "from_the_nearest_Al_site_A": 0.03}, "emptiest_Al_site_before_it_was_emptied": {"neighbours_A": {"Al": [2.82, 2.82, 2.82, 2.82, 2.82, 2.82, 2.82, 2.82, 2.82, 2.82, 2.82, 2.82]}, "next_atom_beyond_those_A": 3.99, "Voronoi_volume_A3": 15.9}, "nearest_atom_to_that_site_now_A": 2.77, "Ti_to_that_A": 3.96, "over_the_lowest_form_eV": {"r²SCAN": 0.0}}, {"form": "B", "Ti": {"neighbours_A": {"Al": [2.79, 2.79, 2.79, 2.79, 2.79, 2.8, 2.8, 2.8, 2.8, 2.8, 2.8]}, "next_atom_beyond_those_A": 3.94, "Voronoi_volume_A3": 16.6, "from_the_nearest_Al_site_A": 0.0}, "emptiest_Al_site_before_it_was_emptied": {"neighbours_A": {"Al": [2.82, 2.82, 2.82, 2.82, 2.82, 2.82, 2.82, 2.82, 2.82, 2.82, 2.82, 2.82]}, "next_atom_beyond_those_A": 3.99, "Voronoi_volume_A3": 15.9}, "nearest_atom_to_that_site_now_A": 2.75, "Ti_to_that_A": 2.83, "over_the_lowest_form_eV": {"r²SCAN": 0.34}}], "lowest_form_over_the_lowest_state_of_Ti_here_eV": {"r²SCAN": 0.64, "PBEsol": 0.69, "RPBE": 0.57}, "main_hops": [{"hop": 1, "between_forms": ["B", "B"], "atoms_that_move_A": [["Ti", 2.83]], "Ti_at_the_top": {"neighbours_A": {"Al": [2.62, 2.62, 2.62, 2.62, 3.01, 3.01, 3.01, 3.02]}, "next_atom_beyond_those_A": 3.66, "Voronoi_volume_A3": 19.8}, "top_over_its_two_ends_eV": {"r²SCAN": [1.34, 1.34]}, "top_over_the_lowest_form_eV": {"r²SCAN": 1.68}}], "lowest_route_in_any_direction": {"hops_in_a_repeat": 4, "repeat_A": 2.83, "highest_hop": 1, "migration_barrier_eV": {"r²SCAN": 1.68, "PBEsol": 1.58, "RPBE": 1.48}}}, {"defect": "Ti as an interstitial, or on a site beside an interstitial Al atom", "not_calculated": "The learned potential put this defect's forms, and any routes that it found, over 1 eV above another's."}], "at_the_boundary": [{"defect": "Ti on a site", "searched": {"PET-MAD": {"starts": 27, "forms": 11}, "r²SCAN": {"forms": 4}}, "forms": [{"form": "A", "Ti": {"height_A": 3.54, "neighbours_A": {"Al": [2.73, 2.74, 2.79, 2.79, 2.8, 2.8, 2.81, 2.81, 2.81, 2.81, 2.82, 2.92]}, "next_atom_beyond_those_A": 3.84, "Voronoi_volume_A3": 15.5, "from_the_nearest_Al_site_A": 0.04}, "over_the_lowest_form_eV": {"r²SCAN": 0.0}}, {"form": "B", "Ti": {"height_A": 4.48, "neighbours_A": {"Al": [2.74, 2.74, 2.76, 2.8, 2.8, 2.81, 2.81, 2.81, 2.82, 2.83, 2.85, 2.86]}, "next_atom_beyond_those_A": 3.97, "Voronoi_volume_A3": 15.6, "from_the_nearest_Al_site_A": 0.02, "Bader_charge_e": 0.9}, "over_the_lowest_form_eV": {"r²SCAN": 0.11}}], "lowest_form_over_the_lowest_state_of_Ti_here_eV": {"r²SCAN": 0.0, "PBEsol": 0.0, "RPBE": 0.0}}, {"defect": "Ti in place of Al, with one Al vacancy", "searched": {"PET-MAD": {"starts": 234, "forms": 225, "paths": 229}, "r²SCAN": {"forms": 18, "paths": 10, "further_tops_looked_at": 3}}, "forms": [{"form": "A", "Ti": {"height_A": 3.53, "neighbours_A": {"Al": [2.72, 2.72, 2.8, 2.8, 2.8, 2.8, 2.8, 2.8, 2.8, 2.8, 2.81, 2.93]}, "next_atom_beyond_those_A": 3.98, "Voronoi_volume_A3": 15.5, "from_the_nearest_Al_site_A": 0.06}, "emptiest_Al_site_before_it_was_emptied": {"height_A": 0.0, "neighbours_A": {"Al": [2.69, 2.69, 2.69, 2.69, 2.82, 2.82, 2.88, 2.88, 2.88, 2.88, 3.05, 3.05]}, "next_atom_beyond_those_A": 3.87, "Voronoi_volume_A3": 16.0}, "nearest_atom_to_that_site_now_A": 2.58, "Ti_to_that_A": 3.82, "over_the_lowest_form_eV": {"r²SCAN": 0.0}}, {"form": "B", "Ti": {"height_A": 3.54, "neighbours_A": {"Al": [2.73, 2.74, 2.79, 2.79, 2.8, 2.8, 2.81, 2.81, 2.81, 2.81, 2.82, 2.93]}, "next_atom_beyond_those_A": 3.83, "Voronoi_volume_A3": 15.5, "from_the_nearest_Al_site_A": 0.04}, "emptiest_Al_site_before_it_was_emptied": {"height_A": 3.58, "neighbours_A": {"Al": [2.75, 2.75, 2.79, 2.79, 2.8, 2.8, 2.82, 2.82, 2.83, 2.84, 2.84, 2.98]}, "next_atom_beyond_those_A": 3.87, "Voronoi_volume_A3": 15.8}, "nearest_atom_to_that_site_now_A": 2.64, "Ti_to_that_A": 5.63, "over_the_lowest_form_eV": {"r²SCAN": 0.05}}, {"form": "C", "Ti": {"height_A": 2.46, "neighbours_A": {"Al": [2.75, 2.75, 2.77, 2.77, 2.8, 2.8, 2.84, 2.85, 2.85, 2.86, 2.91]}, "next_atom_beyond_those_A": 4.0, "Voronoi_volume_A3": 17.2, "from_the_nearest_Al_site_A": 0.02, "Bader_charge_e": 0.91}, "emptiest_Al_site_before_it_was_emptied": {"height_A": 1.38, "neighbours_A": {"Al": [2.77, 2.8, 2.8, 2.82, 2.82, 2.89, 2.93, 2.93, 2.94, 2.94, 3.08, 3.08]}, "next_atom_beyond_those_A": 3.95, "Voronoi_volume_A3": 17.1}, "nearest_atom_to_that_site_now_A": 2.67, "Ti_to_that_A": 2.91, "over_the_lowest_form_eV": {"r²SCAN": 0.61}}, {"form": "D", "Ti": {"height_A": 1.29, "neighbours_A": {"Al": [2.75, 2.78, 2.79, 2.81, 2.81, 2.88, 2.88, 2.93, 2.93, 2.93, 2.93]}, "next_atom_beyond_those_A": 3.86, "Voronoi_volume_A3": 17.4, "from_the_nearest_Al_site_A": 0.13, "Bader_charge_e": 0.92}, "emptiest_Al_site_before_it_was_emptied": {"height_A": 2.45, "neighbours_A": {"Al": [2.77, 2.77, 2.78, 2.78, 2.82, 2.82, 2.88, 2.88, 2.88, 2.88, 2.89, 2.98]}, "next_atom_beyond_those_A": 4.0, "Voronoi_volume_A3": 16.3}, "nearest_atom_to_that_site_now_A": 2.66, "Ti_to_that_A": 3.01, "over_the_lowest_form_eV": {"r²SCAN": 0.67}}, {"form": "E", "Ti": {"height_A": 1.26, "neighbours_A": {"Al": [2.61, 2.71, 2.74, 2.79, 2.8, 2.82, 2.82, 2.85, 2.87, 2.89]}, "next_atom_beyond_those_A": 3.36, "Voronoi_volume_A3": 17.1, "from_the_nearest_Al_site_A": 0.14}, "emptiest_Al_site_before_it_was_emptied": {"height_A": 1.31, "neighbours_A": {"Al": [2.62, 2.75, 2.75, 2.77, 2.77, 2.82, 2.82, 2.87, 2.88, 2.88, 2.93]}, "next_atom_beyond_those_A": 3.81, "Voronoi_volume_A3": 16.3}, "nearest_atom_to_that_site_now_A": 2.24, "Ti_to_that_A": 2.71, "over_the_lowest_form_eV": {"r²SCAN": 0.78}}, {"form": "F", "Ti": {"height_A": 1.37, "neighbours_A": {"Al": [2.66, 2.73, 2.75, 2.76, 2.77, 2.81, 2.82, 2.82, 2.85, 2.92]}, "next_atom_beyond_those_A": 3.62, "Voronoi_volume_A3": 17.4, "from_the_nearest_Al_site_A": 0.08, "Bader_charge_e": 0.88}, "emptiest_Al_site_before_it_was_emptied": {"height_A": 3.58, "neighbours_A": {"Al": [2.75, 2.75, 2.79, 2.79, 2.8, 2.8, 2.82, 2.82, 2.83, 2.84, 2.84, 2.98]}, "next_atom_beyond_those_A": 3.87, "Voronoi_volume_A3": 15.8}, "nearest_atom_to_that_site_now_A": 2.64, "Ti_to_that_A": 2.67, "over_the_lowest_form_eV": {"r²SCAN": 0.95}}], "lowest_form_over_the_lowest_state_of_Ti_here_eV": {"r²SCAN": 0.48, "PBEsol": 0.53, "RPBE": 0.43}, "main_hops": [{"hop": 1, "between_forms": ["E", "E"], "atoms_that_move_A": [["Ti", 2.6]], "Ti_at_the_top": {"height_A": 1.12, "neighbours_A": {"Al": [2.64, 2.68, 2.69, 2.71, 2.72, 2.97, 2.98, 3.1, 3.1]}, "next_atom_beyond_those_A": 3.61, "Voronoi_volume_A3": 19.3}, "top_over_its_two_ends_eV": {"r²SCAN": [0.5, 0.5]}, "top_over_the_lowest_form_eV": {"r²SCAN": 1.28}}, {"hop": 2, "between_forms": ["one that isn't listed", "one that isn't listed"], "atoms_that_move_A": [["Al", 2.83]], "Al_at_the_top": {"height_A": 1.96, "neighbours_A": {"Al": [2.51, 2.62, 2.69, 2.83, 2.88, 2.93, 3.07, 3.12]}, "next_atom_beyond_those_A": 3.34, "Voronoi_volume_A3": 19.7}, "top_over_the_lowest_form_eV": {"r²SCAN": 1.28}}, {"hop": 3, "between_forms": ["one that isn't listed", "F"], "atoms_that_move_A": [["Al", 2.73]], "Al_at_the_top": {"height_A": 2.84, "neighbours_A": {"Al": [2.58, 2.58, 2.61, 2.62, 2.87, 3.01, 3.02], "Ti": [2.89]}, "next_atom_beyond_those_A": 3.42, "Voronoi_volume_A3": 19.1}, "top_over_the_lowest_form_eV": {"r²SCAN": 1.3}}, {"hop": 4, "between_forms": ["E", "F"], "atoms_that_move_A": [["Al", 2.59]], "Al_at_the_top": {"height_A": 2.33, "neighbours_A": {"Al": [2.57, 2.63, 2.7, 2.85, 2.91, 3.04, 3.15], "Ti": [2.64]}, "next_atom_beyond_those_A": 3.47, "Voronoi_volume_A3": 19.5}, "top_over_its_two_ends_eV": {"r²SCAN": [0.52, 0.36]}, "top_over_the_lowest_form_eV": {"r²SCAN": 1.3}}, {"hop": 5, "between_forms": ["one that isn't listed", "one that isn't listed"], "atoms_that_move_A": [["Ti", 2.2], ["Al", 1.56], ["Al", 1.48], ["Al", 1.43], ["Al", 1.4], ["Al", 1.34], ["Al", 1.32]], "Ti_at_the_top": {"height_A": 1.97, "neighbours_A": {"Al": [2.65, 2.75, 2.76, 2.83, 2.83, 2.92, 2.97, 3.02, 3.04, 3.18, 3.22, 3.48]}, "next_atom_beyond_those_A": 3.9, "Voronoi_volume_A3": 18.3, "Bader_charge_e": 0.9}, "top_over_the_lowest_form_eV": {"r²SCAN": 1.72}}, {"hop": 6, "between_forms": ["one that isn't listed", "one that isn't listed"], "atoms_that_move_A": [["Ti", 2.73]], "Ti_at_the_top": {"height_A": 1.92, "neighbours_A": {"Al": [2.59, 2.66, 2.69, 2.73, 2.91, 2.96, 3.01, 3.07, 3.17]}, "next_atom_beyond_those_A": 3.52, "Voronoi_volume_A3": 19.4}, "top_over_the_lowest_form_eV": {"r²SCAN": 1.73}}, {"hop": 7, "between_forms": ["D", "C"], "atoms_that_move_A": [["Ti", 3.02]], "Ti_at_the_top": {"height_A": 1.83, "neighbours_A": {"Al": [2.67, 2.67, 2.67, 2.67, 2.97, 2.97, 3.0, 3.02, 3.03]}, "next_atom_beyond_those_A": 3.55, "Voronoi_volume_A3": 19.3, "Bader_charge_e": 0.84}, "top_over_its_two_ends_eV": {"r²SCAN": [1.1, 1.16]}, "top_over_the_lowest_form_eV": {"r²SCAN": 1.77}}], "lowest_route_along_[1-10]": {"hops_in_a_repeat": 7, "repeat_A": {"[1-10]": 2.82, "[22-1]": 0.0}, "highest_hop": 4, "migration_barrier_eV": {"r²SCAN": 1.3, "PBEsol": 1.17, "RPBE": 1.12}}, "lowest_route_along_[22-1]": {"hops_in_a_repeat": 19, "repeat_A": {"[1-10]": 0.0, "[22-1]": 11.98}, "highest_hop": 7, "migration_barrier_eV": {"r²SCAN": 1.77, "PBEsol": 1.63, "RPBE": 1.53}}}, {"defect": "Ti as an interstitial, or on a site beside an interstitial Al atom", "searched": {"PET-MAD": {"starts": 174, "forms": 71, "paths": 733}, "r²SCAN": {"forms": 28, "paths": 8, "further_tops_looked_at": 7}}, "forms": [{"form": "A", "Ti": {"height_A": 0.03, "neighbours_A": {"Al": [2.73, 2.74, 2.74, 2.75, 2.81, 2.81, 2.82, 2.86, 2.87, 2.87, 2.87, 3.18, 3.23]}, "next_atom_beyond_those_A": 3.95, "Voronoi_volume_A3": 16.0, "from_the_nearest_Al_site_A": 0.05}, "Al_atom_farthest_off_a_site": {"height_A": 1.02, "neighbours_A": {"Al": [2.57, 2.58, 2.63, 2.64, 2.7, 2.76, 2.77, 3.21], "Ti": [2.81]}, "next_atom_beyond_those_A": 3.74, "Voronoi_volume_A3": 16.3, "from_the_nearest_Al_site_A": 1.74}, "Ti_to_that_A": 2.81, "host_atoms_well_off_their_sites": 3, "over_the_lowest_form_eV": {"r²SCAN": 0.0}}, {"form": "B", "Ti": {"height_A": 4.49, "neighbours_A": {"Al": [2.74, 2.75, 2.77, 2.8, 2.8, 2.81, 2.81, 2.81, 2.82, 2.82, 2.83, 2.84]}, "next_atom_beyond_those_A": 3.97, "Voronoi_volume_A3": 15.6, "from_the_nearest_Al_site_A": 0.04}, "Al_atom_farthest_off_a_site": {"height_A": 0.93, "neighbours_A": {"Al": [2.57, 2.59, 2.63, 2.71, 2.71, 2.76, 2.84, 2.86, 3.12]}, "next_atom_beyond_those_A": 3.63, "Voronoi_volume_A3": 16.6, "from_the_nearest_Al_site_A": 1.56}, "Ti_to_that_A": 4.83, "host_atoms_well_off_their_sites": 2, "over_the_lowest_form_eV": {"r²SCAN": 0.05}}, {"form": "C", "Ti": {"height_A": 2.5, "neighbours_A": {"Al": [2.74, 2.74, 2.75, 2.78, 2.79, 2.81, 2.82, 2.84, 2.84, 2.87, 2.89, 2.9]}, "next_atom_beyond_those_A": 4.01, "Voronoi_volume_A3": 15.7, "from_the_nearest_Al_site_A": 0.06}, "Al_atom_farthest_off_a_site": {"height_A": 0.89, "neighbours_A": {"Al": [2.56, 2.62, 2.63, 2.73, 2.75, 2.75, 2.86, 2.89, 3.06]}, "next_atom_beyond_those_A": 3.52, "Voronoi_volume_A3": 16.8, "from_the_nearest_Al_site_A": 1.51}, "Ti_to_that_A": 6.69, "host_atoms_well_off_their_sites": 2, "over_the_lowest_form_eV": {"r²SCAN": 0.05}}, {"form": "D", "Ti": {"height_A": 1.43, "neighbours_A": {"Al": [2.81, 2.82, 2.82, 2.82, 2.83, 2.83, 2.85, 2.87, 2.87, 2.87, 2.89, 2.89]}, "next_atom_beyond_those_A": 4.03, "Voronoi_volume_A3": 16.4, "from_the_nearest_Al_site_A": 0.09}, "Al_atom_farthest_off_a_site": {"height_A": 0.9, "neighbours_A": {"Al": [2.59, 2.6, 2.67, 2.68, 2.7, 2.79, 2.8, 2.88, 3.0]}, "next_atom_beyond_those_A": 3.8, "Voronoi_volume_A3": 16.6, "from_the_nearest_Al_site_A": 1.67}, "Ti_to_that_A": 6.19, "host_atoms_well_off_their_sites": 3, "over_the_lowest_form_eV": {"r²SCAN": 0.09}}, {"form": "E", "Ti": {"height_A": 0.0, "neighbours_A": {"Al": [2.63, 2.63, 2.93, 2.94, 2.94, 2.95, 2.98, 2.98, 3.1, 3.12, 3.12, 3.12]}, "next_atom_beyond_those_A": 4.11, "Voronoi_volume_A3": 18.2, "from_the_nearest_Al_site_A": 0.14}, "Al_atom_farthest_off_a_site": {"height_A": 0.89, "neighbours_A": {"Al": [2.54, 2.58, 2.6, 2.71, 2.73, 2.82, 2.84, 3.01]}, "next_atom_beyond_those_A": 3.22, "Voronoi_volume_A3": 16.9, "from_the_nearest_Al_site_A": 1.31}, "Ti_to_that_A": 4.77, "host_atoms_well_off_their_sites": 2, "over_the_lowest_form_eV": {"r²SCAN": 0.63}}, {"form": "F", "Ti": {"height_A": 0.0, "neighbours_A": {"Al": [2.54, 2.77, 2.77, 2.81, 2.85, 2.85, 2.89, 2.9, 2.93, 2.93, 2.94, 3.25, 3.25]}, "next_atom_beyond_those_A": 4.07, "Voronoi_volume_A3": 16.5, "from_the_nearest_Al_site_A": 0.28}, "Al_atom_farthest_off_a_site": {"height_A": 0.0, "neighbours_A": {"Al": [2.44, 2.44, 2.48, 2.55, 2.56, 2.68, 2.69], "Ti": [2.54]}, "next_atom_beyond_those_A": 3.22, "Voronoi_volume_A3": 14.0, "from_the_nearest_Al_site_A": 1.93}, "Ti_to_that_A": 2.54, "host_atoms_well_off_their_sites": 1, "over_the_lowest_form_eV": {"r²SCAN": 1.2}}], "lowest_form_over_the_lowest_state_of_Ti_here_eV": {"r²SCAN": 0.64, "PBEsol": 0.62, "RPBE": 0.54}, "main_hops": [{"hop": 1, "between_forms": ["E", "E"], "atoms_that_move_A": [["Ti", 2.85], ["Al", 2.3], ["Al", 0.92]], "Ti_at_the_top": {"height_A": 1.1, "neighbours_A": {"Al": [2.46, 2.59, 2.6, 2.69, 2.73, 2.75, 2.84, 2.85, 2.94, 3.19]}, "next_atom_beyond_those_A": 3.68, "Voronoi_volume_A3": 15.9}, "top_over_its_two_ends_eV": {"r²SCAN": [0.86, 0.86]}, "top_over_the_lowest_form_eV": {"r²SCAN": 1.49}}, {"hop": 2, "between_forms": ["one that isn't listed", "one that isn't listed"], "atoms_that_move_A": [["Al", 2.11], ["Al", 2.01], ["Al", 1.93], ["Ti", 1.77], ["Al", 1.29]], "Ti_at_the_top": {"height_A": 0.57, "neighbours_A": {"Al": [2.53, 2.55, 2.59, 2.6, 2.6, 2.72, 2.77, 2.89, 2.97, 3.13, 3.21]}, "next_atom_beyond_those_A": 3.94, "Voronoi_volume_A3": 15.3}, "top_over_the_lowest_form_eV": {"r²SCAN": 2.14}}, {"hop": 3, "between_forms": ["D", "F"], "atoms_that_move_A": [["Ti", 2.74], ["Al", 2.72], ["Al", 2.35], ["Al", 2.32], ["Al", 1.69], ["Al", 1.01]], "Ti_at_the_top": {"height_A": 0.86, "neighbours_A": {"Al": [2.55, 2.56, 2.59, 2.77, 2.79, 2.86, 2.89, 2.9, 2.95, 3.08]}, "next_atom_beyond_those_A": 3.48, "Voronoi_volume_A3": 16.3}, "top_over_its_two_ends_eV": {"r²SCAN": [2.05, 0.94]}, "top_over_the_lowest_form_eV": {"r²SCAN": 2.14}}], "lowest_route_along_[1-10]": {"highest_hop": 1, "migration_barrier_eV": {"r²SCAN": 1.49, "PBEsol": 1.29, "RPBE": 1.26}}, "lowest_route_along_[22-1]": {"hops_in_a_repeat": 13, "repeat_A": {"[1-10]": 2.82, "[22-1]": 11.98}, "highest_hop": 3, "migration_barrier_eV": {"r²SCAN": 2.14, "PBEsol": 1.91, "RPBE": 1.81}}}], "result": {"in the perfect crystal": {"carried_in_r²SCAN_by": "Ti in place of Al, with one Al vacancy", "activation_energy_eV": {"r²SCAN": 2.32, "PBEsol": 2.26, "RPBE": 2.06}}, "along [1-10]": {"carried_in_r²SCAN_by": "Ti in place of Al, with one Al vacancy", "activation_energy_eV": {"r²SCAN": 1.78, "PBEsol": 1.7, "RPBE": 1.55}}, "along [22-1]": {"carried_in_r²SCAN_by": "Ti in place of Al, with one Al vacancy", "activation_energy_eV": {"r²SCAN": 2.25, "PBEsol": 2.16, "RPBE": 1.96}}, "segregation_energy_eV_negative_if_bound": {"r²SCAN": -0.15, "PBEsol": -0.09, "RPBE": -0.08}, "easiest_top_over_the_lowest_state_in_the_perfect_crystal_eV": {"r²SCAN": 1.63, "PBEsol": 1.61, "RPBE": 1.47}, "easiest_direction_less_the_perfect_crystal_eV": {"r²SCAN": -0.54, "PBEsol": -0.57, "RPBE": -0.51}, "agreement": "The methods agree on the sign. In r²SCAN, PBEsol and RPBE the activation energy is lower along the boundary. They span 0.06 eV, or 11% of the largest.", "with_the_segregation_energy_counted": {"about": "That difference plus the segregation energy is the change in the activation energy of the flux of Ti, while it's dilute and in equilibrium with the perfect crystal. A strongly bound one soon fills its sites, and then gains less.", "easiest_direction_less_the_perfect_crystal_eV": {"r²SCAN": -0.69, "PBEsol": -0.66, "RPBE": -0.59}, "agreement": "The methods agree on the sign. In r²SCAN, PBEsol and RPBE that flux has a lower activation energy along the boundary. They span 0.10 eV, or 14% of the largest."}, "log10_rates": {"about": "The common logarithm of (kT/h) exp(−E/kT), per second, with that activation energy as E. The prefactor is assumed, and entropies and correlation are left out, so it may be off by a few powers of ten.", "at_100_C": {"easiest direction": {"r²SCAN": -11.2, "PBEsol": -10.1, "RPBE": -8.0, "spread": 3.2}, "perfect crystal": {"r²SCAN": -18.4, "PBEsol": -17.6, "RPBE": -14.9, "spread": 3.5}}, "at_400_C": {"easiest direction": {"r²SCAN": -0.2, "PBEsol": 0.4, "RPBE": 1.5, "spread": 1.7}, "perfect crystal": {"r²SCAN": -4.2, "PBEsol": -3.8, "RPBE": -2.3, "spread": 1.9}}}}, "structures": {"of": "Ti in place of Al, with one Al vacancy, at the boundary, relaxed in r²SCAN", "cell_A": [[11.2986, 0.0, 0.0], [5.6493, 11.984, 0.0], [0.0, 0.0, 29.0251]], "boundary_at_z_A": 14.51, "symbols": "Al Al Al Al Al Al Al Al Al Al Al Al Al Al Al Al Al Al Al Al Al Al Al Al Al Al Al Al Al Al Al Al Al Al Al Al Al Al Al Al Al Al Al Al Al Al Al Al Al Al Al Al Al Al Al Al Al Al Al Al Al Al Al Al Al Al Al Al Al Al Al Al Al Al Al Al Al Al Al Al Al Al Al Al Al Al Al Al Al Al Al Al Al Al Al Al Al Al Al Al Al Al Al Al Al Al Al Al Al Al Al Al Al Al Al Al Al Al Al Al Al Al Al Al Al Al Al Al Al Al Al Al Al Al Al Al Al Al Al Al Al Al Al Al Al Al Al Al Al Al Al Al Al Al Al Al Al Al Al Al Al Al Al Al Al Al Al Al Al Al Al Al Al Al Al Al Al Al Al Al Al Al Al Al Al Al Al Al Al Al Al Al Al Al Al Al Al Al Al Al Al Al Al Al Al Al Al Al Al Al Al Al Al Al Al Al Al Al Al Al Al Al Al Al Al Al Al Al Al Al Al Al Al Al Al Al Al Al Ti", "lowest_form_A": [[0.0, 8.82, 0.0], [1.41, 11.52, 0.0], [1.41, 4.05, 0.0], [1.41, 6.67, 1.31], [0.0, 1.89, 1.38], [0.0, 1.89, 27.64], [1.41, 6.67, 27.72], [2.82, 8.82, 0.0], [4.24, 11.52, 0.0], [4.24, 4.05, 0.0], [4.24, 6.67, 1.31], [2.82, 1.89, 1.38], [2.82, 1.89, 27.64], [4.24, 6.67, 27.72], [5.65, 8.82, 0.0], [7.06, 11.52, 0.0], [7.06, 4.05, 0.0], [7.06, 6.67, 1.31], [5.65, 1.89, 1.38], [5.65, 1.89, 27.64], [7.06, 6.67, 27.72], [8.47, 8.82, 0.0], [9.89, 11.52, 0.0], [9.89, 4.05, 0.0], [9.89, 6.67, 1.31], [8.47, 1.89, 1.38], [8.47, 1.89, 27.64], [9.89, 6.67, 27.72], [1.42, 9.4, 2.21], [0.0, 4.58, 2.45], [1.41, 0.02, 2.91], [0.0, 7.35, 3.57], [1.42, 2.63, 3.86], [0.0, 10.03, 4.5], [1.41, 5.3, 4.85], [-0.0, 0.68, 5.34], [1.41, 8.0, 5.9], [-0.01, 3.32, 6.27], [1.41, 10.65, 6.84], [-0.01, 5.99, 7.25], [1.41, 1.33, 7.7], [-0.01, 8.65, 8.27], [1.38, 3.99, 8.64], [-0.02, 11.28, 9.2], [1.4, 6.65, 9.67], [-0.02, 1.98, 10.04], [1.4, 9.32, 10.67], [1.38, 11.95, 11.6], [-0.02, 7.35, 12.04], [1.36, 2.61, 12.37], [-0.02, 10.09, 13.13], [1.4, 5.3, 13.21], [1.4, 0.51, 14.51], [1.39, 7.94, 14.5], [1.38, 5.31, 15.8], [-0.02, 10.1, 15.89], [1.35, 2.6, 16.64], [-0.02, 7.41, 16.95], [1.39, 11.98, 17.42], [-0.02, 4.64, 18.06], [1.39, 9.36, 18.36], [-0.02, 1.98, 18.97], [1.4, 6.68, 19.36], [-0.01, 11.32, 19.82], [1.4, 3.99, 20.4], [-0.01, 8.68, 20.75], [1.41, 1.32, 21.33], [-0.01, 5.99, 21.76], [1.4, 10.67, 22.18], [-0.01, 3.31, 22.77], [1.41, 8.0, 23.11], [-0.0, 0.67, 23.7], [1.41, 5.31, 24.16], [-0.0, 10.02, 24.52], [1.42, 2.63, 25.16], [0.0, 7.34, 25.44], [1.42, 0.02, 26.11], [0.0, 4.58, 26.57], [1.41, 9.4, 26.81], [4.24, 9.4, 2.21], [2.83, 4.58, 2.45], [4.24, 0.02, 2.91], [2.83, 7.34, 3.58], [4.24, 2.64, 3.86], [2.83, 10.02, 4.5], [4.24, 5.3, 4.87], [2.82, 0.67, 5.32], [4.24, 8.0, 5.92], [2.82, 3.32, 6.26], [4.23, 10.67, 6.84], [2.8, 5.98, 7.27], [4.23, 1.32, 7.68], [2.82, 8.66, 8.28], [4.21, 3.97, 8.62], [2.8, 11.31, 9.2], [4.22, 6.68, 9.69], [2.8, 1.95, 10.05], [4.23, 9.38, 10.67], [2.79, 4.63, 10.96], [4.21, 12.0, 11.61], [2.83, 7.43, 12.09], [4.21, 2.57, 12.31], [2.81, 10.13, 13.15], [4.22, 5.34, 13.2], [2.8, 3.19, 14.52], [4.23, 0.47, 14.52], [4.23, 7.98, 14.53], [4.23, 5.33, 15.82], [2.81, 10.11, 15.9], [4.22, 2.59, 16.71], [2.8, 7.4, 16.95], [4.22, 11.99, 17.41], [2.8, 4.64, 18.07], [4.22, 9.36, 18.37], [2.79, 1.98, 18.96], [4.22, 6.68, 19.36], [2.81, 11.33, 19.82], [4.22, 3.98, 20.4], [2.81, 8.68, 20.75], [4.23, 1.32, 21.33], [2.82, 5.99, 21.76], [4.23, 10.67, 22.18], [2.82, 3.31, 22.77], [4.23, 8.0, 23.11], [2.82, 0.67, 23.7], [4.24, 5.31, 24.16], [2.82, 10.02, 24.53], [4.24, 2.63, 25.16], [2.83, 7.34, 25.44], [4.24, 0.02, 26.11], [2.82, 4.58, 26.57], [4.24, 9.4, 26.81], [7.06, 9.4, 2.21], [5.65, 4.58, 2.45], [7.07, 0.02, 2.91], [5.65, 7.34, 3.58], [7.06, 2.64, 3.86], [5.65, 10.02, 4.5], [7.06, 5.31, 4.87], [5.64, 0.67, 5.32], [7.06, 8.0, 5.92], [5.64, 3.32, 6.26], [7.05, 10.67, 6.85], [5.64, 5.98, 7.29], [7.04, 1.31, 7.69], [5.64, 8.67, 8.28], [7.06, 3.97, 8.63], [5.64, 11.33, 9.2], [7.05, 6.68, 9.69], [5.63, 1.94, 10.02], [7.04, 9.38, 10.67], [5.63, 4.63, 10.94], [7.05, 12.0, 11.6], [5.64, 7.45, 12.08], [7.05, 2.57, 12.31], [5.63, 10.14, 13.14], [7.05, 5.34, 13.2], [5.63, 3.17, 14.5], [7.03, 0.48, 14.52], [7.04, 7.97, 14.53], [7.03, 5.33, 15.82], [5.63, 10.11, 15.9], [7.04, 2.6, 16.71], [5.63, 7.42, 16.97], [7.04, 11.99, 17.41], [5.63, 4.64, 18.09], [7.05, 9.36, 18.36], [5.64, 1.97, 19.0], [7.05, 6.68, 19.36], [5.64, 11.33, 19.82], [7.06, 3.98, 20.4], [5.64, 8.68, 20.75], [7.06, 1.32, 21.33], [5.64, 5.99, 21.76], [7.06, 10.67, 22.18], [5.64, 3.31, 22.77], [7.06, 8.0, 23.11], [5.64, 0.67, 23.7], [7.06, 5.3, 24.16], [5.65, 10.02, 24.53], [7.06, 2.63, 25.16], [5.65, 7.34, 25.44], [7.06, 0.02, 26.11], [5.65, 4.58, 26.57], [7.06, 9.39, 26.81], [9.89, 9.4, 2.21], [8.47, 4.58, 2.46], [9.89, 0.02, 2.91], [8.48, 7.34, 3.58], [9.89, 2.64, 3.86], [8.47, 10.02, 4.5], [9.88, 5.3, 4.85], [8.47, 0.67, 5.32], [9.88, 8.0, 5.9], [8.47, 3.31, 6.26], [9.87, 10.65, 6.84], [8.47, 5.99, 7.27], [9.87, 1.33, 7.7], [8.46, 8.66, 8.28], [9.88, 3.99, 8.64], [8.47, 11.3, 9.2], [9.88, 6.66, 9.68], [8.46, 1.95, 10.05], [9.86, 9.32, 10.67], [8.48, 4.63, 10.96], [9.88, 11.95, 11.6], [8.44, 7.43, 12.09], [9.9, 2.62, 12.38], [8.46, 10.13, 13.15], [9.87, 5.3, 13.21], [8.46, 3.2, 14.52], [9.86, 0.52, 14.51], [9.87, 7.94, 14.5], [9.88, 5.31, 15.8], [8.46, 10.1, 15.91], [9.91, 2.6, 16.64], [8.46, 7.4, 16.95], [9.87, 11.98, 17.42], [8.46, 4.64, 18.07], [9.87, 9.36, 18.36], [8.48, 1.98, 18.96], [9.87, 6.68, 19.36], [8.46, 11.33, 19.82], [9.88, 3.99, 20.4], [8.47, 8.68, 20.75], [9.88, 1.33, 21.33], [8.47, 6.0, 21.76], [9.88, 10.67, 22.18], [8.47, 3.31, 22.77], [9.88, 8.0, 23.11], [8.47, 0.67, 23.7], [9.88, 5.3, 24.16], [8.48, 10.02, 24.53], [9.89, 2.64, 25.16], [8.48, 7.34, 25.44], [9.89, 0.02, 26.11], [8.47, 4.58, 26.57], [9.89, 9.4, 26.81], [-0.02, 4.62, 10.98]], "top_of_the_easiest_route_A": [[0.0, 8.82, 0.0], [1.41, 11.52, 0.0], [1.41, 4.05, 0.0], [1.41, 6.67, 1.31], [0.0, 1.89, 1.38], [0.0, 1.89, 27.64], [1.41, 6.67, 27.72], [2.82, 8.82, 0.0], [4.24, 11.52, 0.0], [4.24, 4.05, 0.0], [4.24, 6.67, 1.31], [2.82, 1.89, 1.38], [2.82, 1.89, 27.64], [4.24, 6.67, 27.72], [5.65, 8.82, 0.0], [7.06, 11.52, 0.0], [7.06, 4.05, 0.0], [7.06, 6.67, 1.31], [5.65, 1.89, 1.38], [5.65, 1.89, 27.64], [7.06, 6.67, 27.72], [8.47, 8.82, 0.0], [9.89, 11.52, 0.0], [9.89, 4.05, 0.0], [9.89, 6.67, 1.31], [8.47, 1.89, 1.38], [8.47, 1.89, 27.64], [9.89, 6.67, 27.72], [1.41, 9.39, 2.21], [-0.0, 4.58, 2.45], [1.41, 0.01, 2.91], [-0.01, 7.33, 3.58], [1.41, 2.62, 3.86], [-0.01, 10.0, 4.49], [1.4, 5.29, 4.87], [-0.01, 0.66, 5.32], [1.4, 7.98, 5.91], [-0.0, 3.3, 6.27], [1.39, 10.63, 6.83], [-0.02, 5.97, 7.26], [1.39, 1.32, 7.69], [-0.02, 8.63, 8.26], [1.42, 3.99, 8.68], [-0.04, 11.27, 9.17], [1.4, 6.62, 9.72], [-0.02, 1.97, 10.02], [1.35, 9.32, 10.64], [-0.05, 4.67, 10.95], [1.36, 11.92, 11.58], [-0.12, 7.41, 12.04], [1.46, 2.8, 12.21], [-0.05, 10.06, 13.13], [0.0, 3.12, 14.49], [1.45, 0.53, 14.5], [1.37, 7.94, 14.58], [1.46, 5.36, 15.91], [-0.0, 10.09, 15.91], [1.43, 2.6, 16.72], [0.0, 7.43, 17.02], [1.41, 12.01, 17.42], [0.01, 4.68, 18.1], [1.42, 9.39, 18.39], [0.01, 2.0, 19.0], [1.43, 6.71, 19.39], [0.0, 11.35, 19.82], [1.43, 4.02, 20.4], [0.01, 8.7, 20.76], [1.42, 1.35, 21.33], [0.01, 6.01, 21.77], [1.42, 10.69, 22.19], [0.01, 3.33, 22.77], [1.42, 8.02, 23.12], [0.0, 0.68, 23.7], [1.42, 5.32, 24.16], [0.01, 10.03, 24.53], [1.42, 2.64, 25.16], [0.01, 7.35, 25.45], [1.42, 0.02, 26.11], [0.0, 4.58, 26.57], [1.42, 9.4, 26.82], [4.24, 9.39, 2.21], [2.82, 4.58, 2.46], [4.23, 0.01, 2.9], [2.82, 7.33, 3.58], [4.23, 2.63, 3.86], [2.82, 10.01, 4.49], [4.22, 5.29, 4.87], [2.81, 0.65, 5.31], [4.22, 7.98, 5.92], [2.81, 3.3, 6.26], [4.21, 10.64, 6.84], [2.8, 5.97, 7.28], [4.22, 1.3, 7.67], [2.79, 8.63, 8.28], [4.19, 3.96, 8.64], [2.79, 11.28, 9.19], [4.16, 6.59, 9.74], [2.83, 1.98, 10.02], [4.17, 9.31, 10.68], [3.46, 4.93, 12.19], [4.19, 11.95, 11.58], [2.68, 7.45, 12.18], [4.28, 2.37, 12.34], [2.77, 10.12, 13.14], [2.8, 3.33, 14.45], [4.27, 0.39, 14.51], [4.22, 8.08, 14.54], [4.25, 5.43, 15.52], [2.81, 10.12, 15.92], [4.22, 2.65, 16.67], [2.85, 7.43, 16.99], [4.23, 12.02, 17.41], [2.88, 4.69, 18.05], [4.25, 9.39, 18.36], [2.84, 2.0, 18.99], [4.25, 6.72, 19.37], [2.83, 11.35, 19.82], [4.25, 4.01, 20.4], [2.84, 8.7, 20.76], [4.25, 1.34, 21.34], [2.84, 6.02, 21.77], [4.24, 10.69, 22.19], [2.83, 3.33, 22.77], [4.25, 8.02, 23.12], [2.83, 0.68, 23.7], [4.25, 5.32, 24.16], [2.83, 10.03, 24.53], [4.25, 2.64, 25.16], [2.83, 7.35, 25.45], [4.25, 0.02, 26.11], [2.83, 4.59, 26.57], [4.24, 9.41, 26.82], [7.06, 9.39, 2.21], [5.64, 4.58, 2.46], [7.06, 0.01, 2.9], [5.64, 7.33, 3.58], [7.06, 2.62, 3.85], [5.64, 10.01, 4.5], [7.04, 5.29, 4.86], [5.63, 0.65, 5.31], [7.04, 7.99, 5.92], [5.62, 3.3, 6.25], [7.03, 10.65, 6.84], [5.62, 5.97, 7.28], [7.04, 1.29, 7.66], [5.6, 8.64, 8.3], [7.04, 3.95, 8.58], [5.61, 11.3, 9.21], [7.0, 6.66, 9.68], [5.63, 1.9, 10.0], [6.98, 9.35, 10.69], [5.66, 4.54, 10.92], [7.03, 12.05, 11.63], [5.5, 7.32, 12.12], [7.05, 2.52, 12.31], [5.62, 10.13, 13.11], [6.95, 5.3, 13.18], [5.62, 3.2, 14.48], [7.1, 0.46, 14.51], [7.02, 7.96, 14.51], [7.1, 5.34, 15.78], [5.65, 10.14, 15.89], [7.05, 2.62, 16.7], [5.66, 7.41, 16.95], [7.07, 11.99, 17.42], [5.64, 4.69, 18.01], [7.06, 9.36, 18.36], [5.65, 2.0, 18.98], [7.07, 6.7, 19.36], [5.66, 11.35, 19.82], [7.07, 4.02, 20.38], [5.66, 8.7, 20.75], [7.06, 1.35, 21.33], [5.66, 6.01, 21.76], [7.06, 10.69, 22.18], [5.66, 3.33, 22.77], [7.07, 8.02, 23.12], [5.66, 0.68, 23.7], [7.07, 5.32, 24.16], [5.66, 10.03, 24.53], [7.07, 2.64, 25.17], [5.66, 7.35, 25.45], [7.07, 0.02, 26.11], [5.66, 4.59, 26.57], [7.07, 9.4, 26.82], [9.88, 9.39, 2.21], [8.47, 4.58, 2.45], [9.89, 0.01, 2.91], [8.47, 7.33, 3.58], [9.89, 2.62, 3.86], [8.46, 10.0, 4.5], [9.88, 5.29, 4.87], [8.47, 0.65, 5.31], [9.87, 7.98, 5.91], [8.46, 3.29, 6.24], [9.86, 10.64, 6.84], [8.44, 5.97, 7.26], [9.87, 1.3, 7.68], [8.42, 8.66, 8.27], [9.87, 3.96, 8.6], [8.41, 11.32, 9.2], [9.82, 6.66, 9.62], [8.44, 1.92, 10.0], [9.81, 9.3, 10.62], [8.42, 4.6, 10.89], [9.85, 11.86, 11.56], [8.36, 7.42, 12.06], [9.86, 2.56, 12.28], [8.41, 10.1, 13.13], [9.7, 5.3, 13.14], [8.46, 3.15, 14.5], [9.93, 0.49, 14.48], [9.86, 7.94, 14.51], [10.0, 5.34, 15.75], [8.47, 10.1, 15.9], [9.9, 2.64, 16.72], [8.5, 7.4, 16.95], [9.89, 12.01, 17.41], [8.49, 4.68, 18.06], [9.88, 9.38, 18.37], [8.48, 2.0, 18.99], [9.89, 6.71, 19.38], [8.48, 11.35, 19.82], [9.89, 4.01, 20.41], [8.48, 8.7, 20.76], [9.89, 1.35, 21.34], [8.48, 6.01, 21.76], [9.89, 10.68, 22.19], [8.48, 3.33, 22.76], [9.89, 8.02, 23.12], [8.48, 0.68, 23.7], [9.89, 5.32, 24.16], [8.48, 10.03, 24.53], [9.89, 2.65, 25.16], [8.48, 7.35, 25.45], [9.89, 0.03, 26.1], [8.48, 4.59, 26.57], [9.89, 9.4, 26.82], [1.12, 5.38, 13.32]]}, "notes_on_the_results": {"doubts": ["For Ti as an interstitial, or on a site beside an interstitial Al atom, at the boundary: its highest hop along [22-1] moves 6 atoms at once, by 12.8 Å in all, in a cell only 11.3 Å wide, so its barrier may depend on that width."]}, "run_times": ["search for forms and paths on the learned potential PET-MAD, 18 runs (107 to 241 atoms): 2 to 4,592 s each on 8 vCPUs (AMD EPYC, AMD EPYC 9755, Intel Xeon).", "search for forms and paths on the learned potential PET-MAD, 2 runs (239 to 241 atoms): 5,262 to 20,278 s each on 16 vCPUs (AMD EPYC 9755).", "force constants on the learned potential PET-MAD, from which DFT's optimiser starts, 19 runs (239 to 241 atoms): 103 to 951 s each on 8 vCPUs (AMD EPYC 9755).", "r²SCAN relaxations of forms, paths and saddles in the DFT code, 23 runs (239 to 241 atoms): 10 to 123 s each on one H100.", "r²SCAN single point, with a search for lower electronic states, in the DFT code, 32 runs (107 to 256 atoms): 18 to 48 s each on one H100.", "PBEsol stresses of the perfect crystal, for its lattice, in the DFT code (1 atoms): 4 s on 16 vCPUs (AMD EPYC).", "PBEsol single point, with a search for lower electronic states, in the DFT code, 16 runs (107 to 241 atoms): 10 to 30 s each on one H100.", "RPBE stresses of the perfect crystal, for its lattice, in the DFT code (1 atoms): 4 s on 16 vCPUs (AMD EPYC).", "RPBE single point, with a search for lower electronic states, in the DFT code, 16 runs (107 to 241 atoms): 11 to 30 s each on one H100.", "r²SCAN relaxations of forms, paths and saddles in the DFT code, 5 runs (107 to 108 atoms): 82 to 224 s each on 8 vCPUs (AMD EPYC, Intel Xeon).", "PBEsol single point, with a search for lower electronic states, in the DFT code (108 atoms): 85 s on 16 vCPUs (Intel Xeon).", "RPBE single point, with a search for lower electronic states, in the DFT code (108 atoms): 46 s on 16 vCPUs (AMD EPYC).", "r²SCAN single point, with a search for lower electronic states, in the DFT code (108 atoms): 119 s on 8 vCPUs (AMD EPYC).", "r²SCAN relaxation, 2 runs (108 to 256 atoms): 21 to 147 s each on 8 vCPUs (AMD EPYC, Intel Xeon)."]}